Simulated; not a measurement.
{"formula": "Sr2RhPtN", "space_group": "P4/mmm", "property": "magnetic ground state among collinear orders", "method": {"name": "r²SCAN", "program": "dft", "known_error": "On metals with no moment on V to Ni or in an f shell in our tests, it told rightly whether a magnet has a net moment or is an antiferromagnet in 4 of 7, gave moments to 7 of 18 that have no magnetic order, and made weak magnets' moments several times too large. Its competing phases and elements may have used any of our builds. Put on one zero, their energies agreed within 0.13 meV per atom in nine of ten, but about one magnetic run in fifty ended in another state."}, "notes": ["The moments are spins alone, and a site's is that within a sphere whose radius is about 0.4 of its atom's shortest bond.", "The values with spin–orbit coupling rest on a further run, with no atom moved and the spins started along c. All the others leave it out."], "caution": "Some of these results are doubtful; see the notes after them.", "values": {"magnetic_order": "antiferromagnetic", "kind_of_order_is_decided_in_this_method": false, "net_moment_μB_per_formula_unit": 0.0, "site_moments_μB": {"Rh": [0.18, -0.18]}, "with_spin_orbit": {"sizes_of_spin_moments_μB": {"Rh": 0.17}}, "without_it_on_the_same_k_points": {"sizes_of_spin_moments_μB": {"Rh": 0.2}}, "list_of_orders": [{"order": "the ground state's order (spins opposed in all of the Rh–Rh pairs at 3.73 Å and none at 5.34 Å)", "energy_meV_per_magnetic_atom": -6.4}, {"order": "spins opposed in all of the Rh–Rh pairs at 3.73 Å and all at 5.34 Å", "energy_meV_per_magnetic_atom": -3.1}, {"order": "spins opposed in all of the Rh–Rh pairs at 3.73 Å and half at 5.34 Å", "energy_meV_per_magnetic_atom": -2.8}, {"order": "no moments", "energy_meV_per_magnetic_atom": 0}]}, "structure": {"cell": {"a": 5.341, "c": 3.735}, "sites": [["Sr", "2e", 0, 0.5, 0.5], ["Rh", "1a", 0, 0, 0], ["Pt", "1c", 0.5, 0.5, 0], ["N", "1b", 0, 0, 0.5]], "relaxed_in": "r²SCAN", "starting_structure": "a calculated one from the Alexandria database"}, "ground_state": {"method": "r²SCAN", "program": "dft", "energy_above_hull_meV_per_atom": 71}, "notes_on_the_results": {"notes": ["By their coarse meshes of k-points, the list's energies can be several meV off.", "The magnetic order is undecided, since the lowest states are too close to rank with confidence. The values are for one of them. Spins are opposed in all of the Rh–Rh pairs at 3.73 Å and in none at 5.34 Å. The spins form alternating (001) layers, 3.7 Å apart. The pairs that N bridges at over 140° are Rh–N–Rh at 3.73 Å (180°), all opposed. Only some starts reach its moments, and DFT often gives such a metal moments that the real one lacks, so this one's may not be real.", "This is the lowest state found from eight collinear starts. The list's distances and energies, per Rh, are from rougher runs with fewer k-points, on the structure relaxed from parallel spins. With the two compared states relaxed and with the full k-points, this state lies 2.4 meV per Rh below the state without moments."]}}